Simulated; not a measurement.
{"formula": "Mn2Al", "space_group": "I4/mmm", "property": "relaxed structure and formation energy", "method": {"name": "r²SCAN", "program": "dft", "known_error": "On magnetic metals in our tests, it missed measured formation enthalpies by 0.08 eV per atom and volumes by 2% on average. Its competing phases and elements may have used one too. Put on one zero, their energies agreed within 0.13 meV per atom in nine of ten, but about one magnetic run in fifty ended in another state."}, "notes": ["A learned potential took the relaxation's first steps, and DFT finished it. No distortion of lower symmetry was looked for, except any that an order of spins or orbitals brings, so the crystal may be unstable against one.", "The hull is built from a list of measured and predicted phases of these elements, in the same method. Most of those were relaxed by a learned potential and then loosely by DFT, which in a few left the potential's cell as it was.", "In our tests the cohesive energies of 22 transition metals missed by 0.4 eV per atom on average, and a compound carries its elements' errors in proportion.", "The states at the Fermi level are averaged over about 0.1 eV.", "The formation energy is relative to antiferromagnetic δ-Mn (lower in r²SCAN than its usual form) and fcc Al.", "r²SCAN can give a metal moments that are too large, or that the real one lacks, and can choose the wrong order.", "r²SCAN's large moments on Mn made several metals' volumes over 5% too large in our tests."], "caution": "Some of these results are doubtful; see the notes after them.", "values": {"formation_energy_eV_per_atom": -0.194, "energy_above_hull_meV_per_atom": 38, "cohesive_energy_eV_per_atom": 3.54, "band_gap_eV": 0.0, "states_at_fermi_level_per_eV_per_atom": 0.77, "unenhanced_sommerfeld_coefficient_mJ_per_K2_per_mol_of_atoms": 1.81, "density_g_per_cm3": 5.61, "volume_Å3_per_atom": 13.51, "magnetic_order": "antiferromagnetic", "kind_of_order_is_decided_in_this_method": true, "net_moment_μB_per_formula_unit": 0.0, "dimensions_of_bonding": 3, "is_polar": false, "nearest_neighbours_Å": {"Mn–Mn": 2.63, "Mn–Al": 2.64}, "neighbours": {"Mn": "8 Mn (4 at 2.63 and 4 at 2.75 Å) and 4 Al at 2.64 Å [cuboctahedron]", "Al": "8 Mn at 2.64 Å and 4 Al at 2.75 Å [cuboctahedron]"}, "lowest_mixture_of_other_formulas": [{"formula": "Mn3Al", "space_group": "I4/mmm", "share_of_atoms": 0.667, "formation_energy_eV_per_atom": -0.186, "structure_is_from": "our own calculations"}, {"formula": "MnAl", "space_group": "P4/mmm", "share_of_atoms": 0.333, "formation_energy_eV_per_atom": -0.324, "structure_is_from": "the Materials Project"}], "energy_above_that_mixture_meV_per_atom": 38}, "structure": {"cell": {"a": 2.751, "c": 10.715}, "sites": [["Mn", "4e", 0, 0, 0.3328], ["Al", "2a", 0, 0, 0]], "relaxed_in": "r²SCAN", "before_relaxation": {"source": "a calculated one from the Open Quantum Materials Database", "space_group": "I4/mmm", "cell": {"a": 2.78, "c": 8.888}, "sites": [["Mn", "4e", 0, 0, 0.3233], ["Al", "2a", 0, 0, 0]]}}, "notes_on_the_results": {"notes": ["The crystal's relaxation moved far from the starting structure.", "No other structure of this formula was found to lie lower."]}, "run_times": {"relaxation_and_ground_state": ["The learned potential PET-OMat, first guess at the structure, which DFT may not use (3 atoms): 7 s on 4 vCPUs (Intel Xeon).", "r²SCAN single point, 37 runs: from 3 s (3 atoms, 1,600 k-points, light settings) to 29 s (12 atoms, 512 k-points, spin-polarised) on 4 vCPUs, summing to 5.1 min.", "r²SCAN relaxation, 13 runs: from 5 s (3 atoms, 1,125 k-points, 6 steps) to 88 s (12 atoms, 400 k-points, spin-polarised, 10 steps) on 4 vCPUs, summing to 4.8 min.", "r²SCAN relaxation (3 atoms, 6,561 k-points, 5 steps): 7 s on 16 vCPUs (AMD EPYC).", "r²SCAN single point with band energies (3 atoms, 6,561 k-points, bands at 460 k-points, spin-polarised): 26 s on 4 vCPUs (Intel Xeon 6975P-C).", "Together these used 44 vCPU-minutes."]}}